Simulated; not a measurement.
{"formula": "KCuScS3", "space_group": "P2_1/m", "property": "relaxed structure and formation energy", "method": {"name": "r²SCAN", "program": "dft", "known_error": "On compounds other than oxides and halides in our tests, it missed measured formation enthalpies by 0.06 eV per atom and volumes by 1.6% on average. Its competing phases and elements may have used any of our builds. Put on one zero, their energies agreed within 0.13 meV per atom in nine of ten, but about one magnetic run in fifty ended in another state."}, "notes": ["A learned potential took the relaxation's first steps, and DFT finished it. No distortion of lower symmetry was looked for, except any that an order of spins or orbitals brings, so the crystal may be unstable against one.", "The hull is built from a list of measured and predicted phases of these elements, in the same method. Most of those were relaxed by a learned potential and then loosely by DFT, which in a few left the potential's cell as it was.", "In our tests the cohesive energies of 22 transition metals missed by 0.4 eV per atom on average, and a compound carries its elements' errors in proportion.", "The states at the Fermi level are averaged over about 0.1 eV.", "A label such as S1 counts that element's sites, in the structure's order.", "The formation energy is relative to bcc K, fcc Cu, hcp Sc (ferromagnetic in r²SCAN, unlike the real metal; the moments lower that metal by about 40 meV per Sc atom) and orthorhombic S₈.", "Our list of phases has no other structure of this formula, so none was compared."], "structure": {"cell": {"a": 8.507, "b": 3.749, "c": 9.1, "beta": 110.28}, "sites": [["K", "2e", 0.2085, 0.25, 0.2372], ["Cu", "2e", 0.0834, 0.25, 0.6031], ["Sc", "2e", 0.6709, 0.25, 0.1395], ["S", "2e", 0.1212, 0.25, 0.8623], ["S", "2e", 0.5313, 0.25, 0.8427], ["S", "2e", 0.8005, 0.25, 0.4584]], "relaxed_in": "r²SCAN", "before_relaxation": {"source": "a calculated one from the Alexandria database", "space_group": "P2_1/m", "cell": {"a": 8.566, "b": 3.76, "c": 9.215, "beta": 110.91}, "sites": [["K", "2e", 0.21, 0.25, 0.2365], ["Cu", "2e", 0.0839, 0.25, 0.6039], ["Sc", "2e", 0.6711, 0.25, 0.1402], ["S", "2e", 0.1217, 0.25, 0.8619], ["S", "2e", 0.5312, 0.25, 0.8444], ["S", "2e", 0.7981, 0.25, 0.4572]]}}, "values": {"formation_energy_eV_per_atom": -1.405, "energy_above_hull_meV_per_atom": 48, "cohesive_energy_eV_per_atom": 4.34, "band_gap_eV": 0.0, "states_at_fermi_level_per_eV_per_atom": 0.56, "unenhanced_sommerfeld_coefficient_mJ_per_K2_per_mol_of_atoms": 1.32, "density_g_per_cm3": 2.97, "volume_Å3_per_atom": 22.69, "magnetic_order": "none", "dimensions_of_bonding": 3, "is_polar": false, "nearest_neighbours_Å": {"Cu–S": 2.27, "Sc–S": 2.55, "K–S": 3.17}, "neighbours": {"K": "7 S (2 at 3.17, 3 at 3.23 and 2 at 3.37 Å)", "Cu": "4 S (1 at 2.27, 2 at 2.28 and 1 at 2.31 Å), 2 Cu at 2.68 Å and 2 Sc at 3.16 Å [CuS₄ tetrahedron]", "Sc": "6 S at 2.55 to 2.72 Å and 2 Cu at 3.16 Å [ScS₆ octahedron, angles 87 to 94°]", "S1": "1 Cu at 2.27 Å, 2 Sc at 2.58 Å and 3 K at 3.23 Å", "S2": "3 Sc (1 at 2.55 and 2 at 2.59 Å) and 2 K at 3.17 Å", "S3": "3 Cu (2 at 2.28 and 1 at 2.31 Å), 1 Sc at 2.72 Å and 2 K at 3.37 Å"}, "shortest_distances_of_other_pairs_Å": {"Sc–Sc": 3.65, "K–K": 3.75, "K–Cu": 3.78}, "lowest_mixture_of_other_formulas": [{"formula": "KScS2", "space_group": "R-3m", "share_of_atoms": 0.667, "formation_energy_eV_per_atom": -2.033}, {"formula": "CuS", "space_group": "R-3m", "share_of_atoms": 0.333, "formation_energy_eV_per_atom": -0.293, "structure_is_from": "our own calculations"}], "energy_above_that_mixture_meV_per_atom": 48}, "notes_on_the_results": {"notes": ["Through its 4 S, Cu shares edges with 2 Cu and 2 Sc, and corners with 2 Cu (Cu–S–Cu 111°) and 1 Sc. Through its 6 S, Sc shares edges with 2 Cu and 4 Sc, and a corner with 1 Cu. That count leaves out K.", "The CuS in the mixture lies 8 meV per atom below a measured form, which is in space group P6_3/mmc (COD 9009723).", "No lower state came from starting with parallel or opposed spins."]}, "run_times": {"relaxation_and_ground_state": ["The learned potential PET-MAD, first guess at the structure, which DFT may not use (12 atoms): 17 s on 4 vCPUs (AMD EPYC).", "r²SCAN single point, 4 runs (12 atoms): from 20 s (120 k-points, light settings) to 32 s (36 k-points, spin-polarised) on 4 vCPUs (Intel Xeon), summing to 1.7 min.", "r²SCAN single point, 9 runs: from 8 s (12 atoms, 120 k-points, spin-polarised, light settings) to 49 s (24 atoms, 60 k-points, spin-polarised, light settings) on 16 vCPUs, summing to 3.4 min.", "r²SCAN relaxation (12 atoms, 144 k-points, 5 steps): 6 s on 16 vCPUs (AMD EPYC).", "r²SCAN single point with band energies (12 atoms, 168 k-points, bands at 251 k-points): 7 s on 16 vCPUs (AMD EPYC).", "Together these used 65 vCPU-minutes."]}}